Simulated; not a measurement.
{"formula": "Ag3AlS3", "space_group": "P2_1/c", "property": "electric field gradients and quadrupole couplings", "method": {"name": "r²SCAN", "program": "dft", "known_error": "In our tests on 74 crystals, 83 quadrupole couplings of various elements lay typically 10% from the measured ones, and within 25% four times in five, though small ones can be far off."}, "notes": ["The gradients are for atoms at rest. Vzz is the tensor's principal value of largest size. A coupling is the size of eQVzz/h, for the isotope's tabulated quadrupole moment Q (Stone, IAEA, INDC(NDS)-0833, 2021). A site's number counts its element's sites in the structure's order.", "The remaining notes are on the crystal's structure and ground state.", "r²SCAN puts Cu's and Ag's filled d levels too high, so such a compound's gap is typically 0.6 to 1.1 eV too narrow, and can close."], "caution": "Some of these results are doubtful; see the notes after them.", "structure": {"cell": {"a": 6.446, "b": 6.67, "c": 13.316, "beta": 92.47}, "sites": [["Ag", "4e", 0.0394, 0.1137, 0.1925], ["Ag", "4e", 0.3172, 0.0553, 0.917], ["Ag", "4e", 0.3456, 0.678, 0.7972], ["Al", "4e", 0.145, 0.5952, 0.0791], ["S", "4e", 0.2104, 0.0606, 0.4316], ["S", "4e", 0.2642, 0.068, 0.7191], ["S", "4e", 0.2673, 0.5948, 0.5863]], "relaxed_in": "r²SCAN", "starting_structure": "a calculated one from the Alexandria database"}, "values": {"sites": {"Ag1": {"Vzz_1e21_V_per_m2": 13.5, "asymmetry": 0.09}, "Ag2": {"Vzz_1e21_V_per_m2": -5.32, "asymmetry": 0.63}, "Ag3": {"Vzz_1e21_V_per_m2": 6.63, "asymmetry": 0.31}, "Al": {"Vzz_1e21_V_per_m2": -1.34, "asymmetry": 0.96, "Vzz_axis": "towards a neighbouring S", "isotope": "27Al", "quadrupole_coupling_size_MHz": 4.74, "highest_NQR_line_MHz": 1.26}, "S1": {"Vzz_1e21_V_per_m2": -2.69, "asymmetry": 0.31, "isotope": "33S", "quadrupole_coupling_size_MHz": 4.52, "highest_NQR_line_MHz": 2.3}, "S2": {"Vzz_1e21_V_per_m2": 5.13, "asymmetry": 0.51, "isotope": "33S", "quadrupole_coupling_size_MHz": 8.6, "highest_NQR_line_MHz": 4.48}, "S3": {"Vzz_1e21_V_per_m2": -4.52, "asymmetry": 0.61, "isotope": "33S", "quadrupole_coupling_size_MHz": 7.58, "highest_NQR_line_MHz": 4.02}}}, "ground_state": {"method": "r²SCAN", "program": "dft", "energy_above_hull_meV_per_atom": 41, "magnetic_order": "none"}, "notes_on_the_results": {"notes": ["By Löwdin's projections, Al's p orbital along the axis of Vzz holds 0.56 electrons, and the two across it 0.55 each on average. These counts move charge from anions to cations, so they compare only between sites with like neighbours, and to about 0.03 electron. In our tests an imbalance of under 0.2 electron followed the gradient poorly.", "Where the asymmetry is near 1, Vzz's sign and axis say little."]}, "run_times": {"this_property": ["r²SCAN single point with electric field gradients (28 atoms, 64 k-points): 18 s on 16 vCPUs (AMD EPYC).", "r²SCAN single point (28 atoms, 64 k-points): 25 s on 16 vCPUs (AMD EPYC).", "Together these used 11 vCPU-minutes."]}}